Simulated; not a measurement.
{"formula": "Sr3Mg9Ag2", "space_group": "Immm", "property": "Bader charges", "method": {"name": "r²SCAN, with Bader's analysis of the density", "program": "our DFT code", "known_error": "In our tests on over 100 crystals, our DFT code's and VASP's mean charges of an element differed by 0.01 e in the median, and by about 0.3 e at most, in perchlorates, where our DFT code's match a calculation with all the electrons."}, "notes": ["Sites are numbered by element in the order of the structure's list, and are given only where an element's atoms differ by 0.05 e or more.", "A Bader charge is not an oxidation state: in a salt it's usually smaller, and in an alloy it also counts how the atoms share the space.", "Our own script averages the atoms' charges, and gives any maximum of the density on a bond between two like atoms of a non-metal or metalloid to those atoms.", "Electrons between the atoms, as in an electride, count as an atom's unless the density has a maximum there."], "structure": {"cell": {"a": 4.995, "b": 11.067, "c": 14.039}, "sites": [["Sr", "2a", 0, 0, 0], ["Sr", "4i", 0, 0, 0.3141], ["Mg", "2d", 0.5, 0, 0.5], ["Mg", "8l", 0, 0.2789, 0.1132], ["Mg", "8l", 0, 0.3524, 0.3292], ["Ag", "4h", 0, 0.2123, 0.5]], "relaxed_in": "r²SCAN", "starting_structure": "a calculated one from the Alexandria database"}, "values": {"mean_charges_e": {"Sr": 1.27, "Mg": 0.28, "Ag": -3.17}, "charges_of_unlike_sites_e": {"Mg1": -0.22, "Mg2": 0.47, "Mg3": 0.22}, "mean_basin_volumes_Å3": {"Sr": 23.3, "Mg": 23.2, "Ag": 54.6}}, "ground_state": {"method": "r²SCAN", "program": "our DFT code", "energy_above_hull_meV_per_atom": 92, "magnetic_order": "none"}, "run_times": {"this_property": ["Our DFT code, r²SCAN single point with Bader charges (14 atoms, 288 k-points): 15 s on 16 vCPUs (AMD EPYC)."]}}